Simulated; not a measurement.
{"reaction": "CuCp(py) → CuCp + pyridine", "what": "Loss of py from (cyclopentadienyl)(pyridine)copper as a neutral molecule, in the gas", "ligands": {"Cp": "cyclopentadienyl", "py": "pyridine"}, "about": "Each species is calculated as one uncharged molecule in vacuum, in its lowest form found, whatever its form in a real solid, liquid or vapour. Molecules are chosen to fill series, and some have never been made.", "series": ["Loss of L from CuCpL as a neutral molecule, in the gas", "Loss of py from Cu(py)Z as a neutral molecule, in the gas"], "method": {"program": "The DFT code, in Gaussian basis sets, with all electrons and scalar relativity (X2C).", "structures": "Shapes, conformers and spins were searched with the learned potential OrbMol-v2. The lowest few of each spin were then relaxed in PBE0-D3(BJ), which also gave the harmonic vibrations. That used x2c-TZVPPall on C and H, and the energies' basis on other atoms.", "energies": "Single points on those structures, each with a search for lower electronic states, in x2c-TZVPPall (quadruple zeta from K on) with added diffuse functions, and with no counterpoise correction. Open shells are unrestricted, and so is a singlet where that lowers it. Each species has the spin that is lowest in ωB97M-V, which is the main method. ωB97M(2) is a double hybrid. Its second-order term can fail badly for a partly filled d shell, above all in the first row.", "CCSD(T)": "On restricted Hartree–Fock orbitals, in x2c-TZVPPall, plus MP2's change on going to x2c-QZVPPall with added diffuse functions. Hf to Hg instead have cc-pwCVTZ-PP and cc-pwCVQZ-PP, with core potentials. The valence is correlated, with any shells just under it, and the rest is frozen. It isn't extrapolated to a complete basis.", "thermal_terms": "An ideal gas at 1 bar, of rigid rotors with PBE0-D3(BJ)'s unscaled harmonic vibrations. The entropy of modes under about 100 cm⁻¹ is damped by Grimme's formula. Only one conformer counts, so entropies and free energies of floppy molecules are rough. All the methods share these terms, and the spin–orbit shift.", "charges_and_bond_orders": "Intrinsic charges and spin populations come from the DFT code's own form of intrinsic atomic orbitals, and bond orders are Wiberg–Mayer indices in similar orbitals.", "spin_orbit_coupling": "Only degenerate radicals' first-order lowering is counted, from their PBE0 orbitals, or for a free atom from the DFT code's built-in PBE atom."}, "check_against_measurements": "On 25 measured binding enthalpies of neutral ligands (mostly CO on transition metals, and amines and ethers on group 13), ωB97M-V is off by a mean of 13 kJ/mol (12%), and misses the marks that were set beforehand. Its changes between like molecules are 52% off, and 23 of the 27 clear ones have the right sign. The other methods' mean errors are PBE0-D3(BJ) 14% (a miss), r²SCAN-D4 17% (a miss), ωB97M(2) 27% (a miss), CCSD(T) 9.9% on 18. CCSD(T)'s leaves out 2 cases with a free Cu atom or opposed spins, withheld by a rule made after this check showed that such values can be far off.", "check_of_the_search": "Of 139 random reactions that were searched again, with 2.5 times the effort and other random starts, 0 of 263 species and 2 of 32 saddles came out over 4 kJ/mol lower. The largest fall in a barrier was 41 kJ/mol (13%). The reaction enthalpies moved by a mean of 0.1 kJ/mol (0.04%). That leaves out 1 whose repeat hadn't ended.", "doubts": ["Some of these results are doubtful; see the notes after them."], "products_less_reactants": {"enthalpy_at_298_K_kJ_per_mol": {"ωB97M-V": 147.7, "PBE0-D3(BJ)": 159.5, "r²SCAN-D4": 191.5, "ωB97M(2)": 179.3, "CCSD(T)": 176.4}, "agreement": "The 5 values agree on its sign. They span 44 kJ/mol, or 30% of ωB97M-V's.", "its_parts_kJ_per_mol": {"ωB97M-V electronic energy": 154.8, "spin–orbit shift": 0.0, "PBE0-D3(BJ) zero-point energy": -5.2, "heating to 298 K": -1.8}, "PBE0-D3(BJ)_entropy_at_298_K_J_per_mol_K": 128, "ωB97M-V_Gibbs_energy_at_1_bar_kJ_per_mol": {"298 K": 110, "500 K": 81, "700 K": 52}, "D3(BJ)_dispersion's_part_of_PBE0's_value_kJ_per_mol": 11.7}, "the_broken_bond_in_PBE0-D3(BJ)": {"ligand": "py", "distances_Å": {"Cu–N": 1.887}, "bond_order": 0.4, "relaxed_force_constant_N_per_m": 179, "ligand's_intrinsic_charge_e": 0.09, "ligand's_Bader_charge_e": 0.06, "electronic_energy_to_part_the_unrelaxed_fragments_kJ_per_mol": 170, "their_relaxation_afterwards_kJ_per_mol": {"the rest": -2, "the ligand": -1}}, "ceilings_on_the_rate": {"method": "A rough ceiling, as no path was searched: the equilibrium constant, times the rate at which the two products would rejoin if every collision of hard spheres 5 Å across did so, and at most kT/h. A barrier to rejoining, a change of spin or the need to line up makes the real rate lower, perhaps by powers of ten. It's the forward rate alone, in the high-pressure limit, so a small molecule at a reactor's pressure can be far slower, and a surface far faster. The rates aren't checked against measurements, and an error of 10 kJ/mol changes one 8-fold at 300 °C. The methods share their entropies, whose error can be tenfold too, and isn't in the spread.", "200 °C": {"log10_of_the_rate_per_s": {"ωB97M-V": 0.4, "PBE0-D3(BJ)": -0.9, "r²SCAN-D4": -4.4, "ωB97M(2)": -3.1, "CCSD(T)": -2.8}, "spread_across_methods_in_powers_of_ten": 4.8, "in_ωB97M-V": {"set_by": "the products' parting", "ΔH_kJ_per_mol": 145, "log10_of_the_prefactor_of_exp(−ΔH/RT)_per_s": 16.4}}, "300 °C": {"log10_of_the_rate_per_s": {"ωB97M-V": 3.3, "PBE0-D3(BJ)": 2.2, "r²SCAN-D4": -0.7, "ωB97M(2)": 0.4, "CCSD(T)": 0.7}, "spread_across_methods_in_powers_of_ten": 4.0, "in_ωB97M-V": {"set_by": "the products' parting", "ΔH_kJ_per_mol": 144, "log10_of_the_prefactor_of_exp(−ΔH/RT)_per_s": 16.4}}, "400 °C": {"log10_of_the_rate_per_s": {"ωB97M-V": 5.3, "PBE0-D3(BJ)": 4.4, "r²SCAN-D4": 1.9, "ωB97M(2)": 2.8, "CCSD(T)": 3.1}, "spread_across_methods_in_powers_of_ten": 3.4, "in_ωB97M-V": {"set_by": "the products' parting", "ΔH_kJ_per_mol": 142, "log10_of_the_prefactor_of_exp(−ΔH/RT)_per_s": 16.3}}}, "species": [{"species": "CuCp(py)", "name": "(cyclopentadienyl)(pyridine)copper", "formula": "C10H10CuN", "spin": "singlet", "starts_relaxed": {"by the learned potential": 48, "by DFT, until clearly higher": 1}, "in_PBE0-D3(BJ)": {"bonds_to_the_centre": [{"ligand": "Cp", "count": 1, "binds": "by 5 of its 5 possible donor atoms", "distances_Å": {"Cu–C": [2.192, 2.195, 2.198, 2.205, 2.21]}, "sum_of_those_bonds'_orders": 0.52, "ligand's_intrinsic_charge_e": -0.89}, {"ligand": "py", "count": 1, "distances_Å": {"Cu–N": 1.887}, "bond_order": 0.4, "relaxed_force_constant_N_per_m": 179, "ligand's_intrinsic_charge_e": 0.09}], "angles_degrees": {"Cp–Cu–N": [179]}, "centre's_charge_e": {"intrinsic": 0.79, "Bader": 0.54}, "dipole_moment_D": 6.78, "highest_filled_level_eV": -5.01, "orbital_gap_eV": 3.26, "zero_point_energy_kJ_per_mol": 455.8, "entropy_at_298_K_J_per_mol_K": 457, "strongest_harmonic_infrared_bands_[cm⁻¹,km/mol]": [[713, 52], [776, 171], [1025, 45], [1489, 29], [1523, 32]], "atoms_Å": "Cu 0.000 0.000 0.000; C 1.539 1.233 0.971; C 0.272 1.818 1.226; C -0.502 0.883 1.957; C 0.286 -0.280 2.158; C 1.549 -0.063 1.550; H 2.362 1.702 0.454; H -0.036 2.812 0.940; H -1.506 1.038 2.324; H -0.012 -1.160 2.706; H 2.383 -0.748 1.555; C -1.519 0.009 -2.381; C -2.035 -0.466 -3.570; C -1.669 -1.728 -4.008; C -0.794 -2.466 -3.226; C -0.322 -1.921 -2.049; N -0.672 -0.699 -1.619; H -1.781 0.990 -2.007; H -2.714 0.154 -4.140; H -2.057 -2.128 -4.936; H -0.475 -3.457 -3.519; H 0.362 -2.467 -1.413"}}, {"species": "CuCp", "name": "(cyclopentadienyl)copper", "formula": "C5H5Cu", "spin": "singlet", "spins_tried": ["singlet", "triplet"], "starts_relaxed": {"by the learned potential": 30, "by DFT, until clearly higher": 2}, "in_PBE0-D3(BJ)": {"bonds_to_the_centre": [{"ligand": "Cp", "count": 1, "binds": "by 5 of its 5 possible donor atoms", "distances_Å": {"Cu–C": [2.158, 2.158, 2.158, 2.159, 2.159]}, "sum_of_those_bonds'_orders": 0.66, "ligand's_intrinsic_charge_e": -0.9}], "centre's_charge_e": {"intrinsic": 0.89, "Bader": 0.54}, "dipole_moment_D": 2.35, "highest_filled_level_eV": -5.68, "orbital_gap_eV": 3.53, "zero_point_energy_kJ_per_mol": 216.4, "entropy_at_298_K_J_per_mol_K": 303, "strongest_harmonic_infrared_bands_[cm⁻¹,km/mol]": [[305, 9], [762, 11], [784, 159], [1019, 61], [3254, 8]], "atoms_Å": "Cu 0.000 0.000 0.000; C 1.941 -0.126 0.936; C 1.049 -1.031 1.579; C 0.610 -1.978 0.611; C 1.230 -1.658 -0.630; C 2.053 -0.514 -0.429; H 2.477 0.681 1.412; H 0.791 -1.030 2.627; H -0.038 -2.820 0.797; H 1.134 -2.216 -1.549; H 2.689 -0.052 -1.169"}}, {"species": "pyridine", "name": "pyridine", "formula": "C5H5N", "smiles": "c1ccncc1", "spin": "singlet"}], "notes_on_the_results": {"doubts": ["ωB97M-V's reaction energy is 29 kJ/mol below CCSD(T)'s 183 (both electronic), so the main value is unsure."]}, "run_times": ["search over shapes, conformers and spins, with the learned potential OrbMol-v2, 3 runs (11 to 22 atoms): 12 to 146 s each on 4 vCPUs (AMD EPYC).", "PBE0-D3(BJ) relaxations and vibrations, in the DFT code (22 atoms): 369 s on 8 vCPUs (AMD EPYC).", "single points in four functionals, with PBE0's charges and bond orders, in the DFT code (22 atoms): 185 s on 8 vCPUs (AMD EPYC).", "PBE0-D3(BJ) relaxations and vibrations, in the DFT code, 2 runs (11 atoms): 23 to 204 s each on 4 vCPUs (AMD EPYC).", "single points in four functionals, with PBE0's charges and bond orders, in the DFT code, 2 runs (11 atoms): 44 to 638 s each on 4 vCPUs (AMD EPYC).", "CCSD(T) in a triple-zeta basis, and MP2 in a quadruple-zeta one, in the DFT code (22 atoms): 39 s on one H200.", "CCSD(T) in a triple-zeta basis, and MP2 in a quadruple-zeta one, in the DFT code, 2 runs (11 atoms): 17 to 72 s each on 16 vCPUs (AMD EPYC).", "PBE0-D3(BJ) single points of the two unrelaxed fragments, in the DFT code (11 atoms): 31 s on 8 vCPUs (AMD EPYC)."]}